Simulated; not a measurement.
{"formula": "SrIrPdSn2", "space_group": "P4/nmm", "property": "relaxed structure and formation energy", "method": {"name": "r²SCAN", "program": "our DFT code", "known_error": "On alloys and other crystals with few anions or none in our tests, it missed measured formation enthalpies by 0.05 eV per atom and volumes by 1.5% on average. Its competing phases and elements may have used any of our builds. Put on one zero, their energies agreed within 0.13 meV per atom in nine of ten, but about one magnetic run in fifty ended in another state."}, "notes": ["A learned potential took the relaxation's first steps, and DFT finished it. No distortion of lower symmetry was looked for, except any that an order of spins or orbitals brings, so the crystal may be unstable against one.", "The values with spin–orbit coupling rest on a further run, with no atom moved. All the others leave it out. In our tests on six compounds, our DFT code and VASP differed by 0.01 eV per atom on average in the coupling's effect on the formation energy.", "The hull is built from a list of measured and predicted phases of these elements, in the same method. Most of those were relaxed by a learned potential and then loosely by DFT, which in a few left the potential's cell as it was.", "In our tests the cohesive energies of 22 transition metals missed by 0.4 eV per atom on average, and a compound carries its elements' errors in proportion.", "The states at the Fermi level are averaged over about 0.1 eV.", "A label such as Sn1 counts that element's sites, in the structure's order.", "Our list of phases has no other structure of this formula, so none was compared.", "r²SCAN puts grey tin, the reference for Sn, about 0.1 eV per atom too far below white tin, the metal (against the real difference in Mehl et al., arXiv:2010.07168). So a metal's formation energy can be about 0.1 eV too high for each Sn atom, as our fit to measured intermetallics also finds, with a wide scatter. That changes its energy above the hull only where elemental Sn is a competing phase."], "values": {"formation_energy_eV_per_atom": -0.651, "energy_above_hull_meV_per_atom": 0, "cohesive_energy_eV_per_atom": 4.56, "band_gap_eV": 0.0, "states_at_fermi_level_per_eV_per_atom": 0.51, "unenhanced_sommerfeld_coefficient_mJ_per_K2_per_mol_of_atoms": 1.2, "density_g_per_cm3": 9.06, "volume_Å3_per_atom": 22.87, "magnetic_order": "none", "formation_energy_with_spin_orbit_eV_per_atom": -0.64, "band_gap_with_spin_orbit_eV": 0.0, "states_at_fermi_level_with_spin_orbit_per_eV_per_atom": 0.51, "dimensions_of_bonding": 3, "is_polar": false, "nearest_neighbours_Å": {"Ir–Sn": 2.59, "Pd–Sn": 2.67, "Sr–Pd": 3.46}, "neighbours": {"Sr": "4 Pd at 3.46 Å, 9 Sn (4 at 3.52, 4 at 3.57 and 1 at 3.79 Å) and 4 Ir at 3.59 Å", "Ir": "5 Sn (1 at 2.59 and 4 at 2.69 Å) and 4 Sr at 3.59 Å", "Pd": "4 Sn at 2.67 Å, 4 Pd at 3.33 Å and 4 Sr at 3.46 Å", "Sn1": "4 Ir at 2.69 Å, 4 Sn at 3.33 Å and 4 Sr at 3.52 Å", "Sn2": "1 Ir at 2.59 Å, 4 Pd at 2.67 Å and 5 Sr (4 at 3.57 and 1 at 3.79 Å)"}, "lowest_mixture_of_other_formulas": [{"formula": "SrIr2Sn2", "space_group": "P4/nmm", "share_of_atoms": 0.5, "formation_energy_eV_per_atom": -0.524, "structure_is_from": "OQMD"}, {"formula": "SrPd2Sn2", "space_group": "P2_1/m", "share_of_atoms": 0.5, "formation_energy_eV_per_atom": -0.747, "structure_is_from": "OQMD"}], "energy_above_that_mixture_meV_per_atom": -15}, "structure": {"origin_choice": 2, "cell": {"a": 4.713, "c": 10.296}, "sites": [["Sr", "2c", 0.25, 0.25, 0.2457], ["Ir", "2c", 0.25, 0.25, 0.6258], ["Pd", "2a", 0.75, 0.25, 0], ["Sn", "2b", 0.75, 0.25, 0.5], ["Sn", "2c", 0.25, 0.25, 0.8774]], "relaxed_in": "r²SCAN", "before_relaxation": {"source": "a calculated one from the Open Quantum Materials Database", "space_group": "P4/nmm", "origin_choice": 2, "cell": {"a": 4.699, "c": 10.555}, "sites": [["Sr", "2c", 0.25, 0.25, 0.2469], ["Ir", "2c", 0.25, 0.25, 0.6266], ["Pd", "2a", 0.75, 0.25, 0], ["Sn", "2b", 0.75, 0.25, 0.5], ["Sn", "2c", 0.25, 0.25, 0.875]]}}, "notes_on_the_results": {"notes": ["The formation energy is relative to fcc Sr (ferromagnetic in r²SCAN, unlike the real metal; the moments lower that metal by about 8 meV per Sr atom), fcc Ir, fcc Pd (ferromagnetic in r²SCAN, unlike the real metal; the moments lower that metal by about 10 meV per Pd atom) and grey Sn.", "The relaxed crystal is itself among the listed phases, one from OQMD.", "No lower state came from starting with parallel or opposed spins."]}, "run_times": {"relaxation_and_ground_state": ["The learned potential PET-MAD, first guess at the structure, which DFT may not use (10 atoms): 19 s on 4 vCPUs (Intel Xeon).", "Our DFT code, r²SCAN single point, 7 runs (10 atoms): from 9 s (144 k-points, light settings) to 26 s (144 k-points, spin-polarised, light settings) on 4 vCPUs (AMD EPYC), summing to 2.1 min.", "Our DFT code, r²SCAN single point, 4 runs (20 atoms, 72 k-points, spin-polarised, light settings): 11 to 21 s each on 16 vCPUs (AMD EPYC), summing to 70 s.", "Our DFT code, r²SCAN relaxation, 2 runs (10 atoms, 5 steps): 11 s (192 k-points) and 15 s (384 k-points) on 16 vCPUs (AMD EPYC).", "Our DFT code, r²SCAN single point with band energies (10 atoms, 196 k-points, bands at 121 k-points): 14 s on 16 vCPUs (AMD EPYC).", "Our DFT code, r²SCAN single point with density of states (10 atoms, 72 k-points, 576-point k-mesh for the density of states): 20 s on 4 vCPUs (AMD EPYC).", "Our DFT code, r²SCAN+SOC single point with density of states (10 atoms, 72 k-points, 576-point k-mesh for the density of states): 22 s on 16 vCPUs (AMD EPYC).", "Together these used 46 vCPU-minutes."]}}